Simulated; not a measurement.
{"material": "amorphous Hf₆₈Si₂₁La₁₁ oxide", "family": "amorphous high-κ oxides", "design": {"base": "Hf", "second": "La", "second_percent": 11, "third": "Si", "third_percent": 21, "fourth": null, "fourth_percent": 0, "nitrogen": 0}, "nominal_atomic_percent": {"Hf": 23.09, "La": 3.74, "O": 66.04, "Si": 7.13}, "method": "One cell of this glass, which learned potentials quenched from the melt and DFT then relaxed. One cell's values scatter about the glass's. Springs kept the hot anions from pairing. So fast a quench leaves more disorder than a real glass has, and the composition may really crystallise or unmix. VASP then calculated the cells in r²SCAN+rVV10 at one k-point, without spin. A cell counts as relaxed if no force is over 0.15 eV/Å. A learned potential proposes how the ions follow a strain or a field, and directions in which it slides are pinned. That can leave one cell's modulus a fifth too high. The moduli are Voigt's averages, an upper bound. Neighbours are counted within 1.32 times the cation's usual distance to its three nearest anions, and their means are over the cations. The mean bond length averages each kind of bond's median. The formation energy is from the elements' crystals and molecules, whose runs had their own cutoff and k-meshes, with no correction. The electrons' responses are plain r²SCAN's. The spectrum is of independent electrons on a finer mesh, with the empty bands raised by HSE06's shift. Tauc's line is fitted where α is 30,000 to 200,000 per cm, and no gap is given where it ends well below the cells' lowest transitions. The index is at 633 nm, from ε∞ in a finite field, with that spectrum's dispersion.", "check_against_measurements": {"summary": "Against measurements on dense films and bulk glasses of oxides and oxynitrides, this method's mean error, and its root-mean-square error in a change, were: density 1% low and 5% (45 cases); Young's modulus 18% low and 21% (29 cases); index 1% high and 3% (34 cases); dielectric constant κ 3% low and 37% (76 cases); Tauc gap 13% low and 23% (31 cases, and 1 with no value). Over amorphous materials of all sorts, they were 1% high and 2% for 50 bond lengths, and 1% high and 13% for 53 coordination numbers. No formation energy or thermal conductivity was compared.", "properties": {"density": {"bar": "met", "least_change_taken_as_resolved": "12%"}, "Young's modulus": {"bar": "missed, with an error in a change of 21% (23% among films), against a bar of 11% and 64% for predicting no change", "least_change_taken_as_resolved": "26%"}, "refractive index": {"bar": "missed, with an error in a change of 4.1% among films, against a bar of 3.5% and 19% for predicting no change", "least_change_taken_as_resolved": "7%"}, "dielectric constant κ": {"bar": "missed, with an error in a change of 37% (45% among films), against a bar of 15% and 90% for predicting no change", "least_change_taken_as_resolved": "57%"}, "Tauc gap": {"bar": "missed, with an error in a change of 23%, against a bar of 9% and 39% for predicting no change", "least_change_taken_as_resolved": "26%"}, "mean bond length": {"bar": "missed, with an error in a change of 2.7% among films, against a bar of 2% and 22% for predicting no change", "least_change_taken_as_resolved": "4%"}, "mean coordination number": {"bar": "missed, with an error in a change of 13% (15% among films), against a bar of 10% and 69% for predicting no change", "least_change_taken_as_resolved": "17%"}}}, "atoms_in_the_cell": {"Hf": 23, "La": 4, "O": 66, "Si": 7}, "density_g_per_cm3": 7.428, "youngs_modulus_gpa": 121.835, "mean_coordination": 5.794, "mean_bond_length_angstrom": 2.081, "formation_energy_ev_per_atom": -3.57, "static_dielectric_constant": 15.578, "refractive_index": 1.954, "tauc_gap_ev": 5.564, "bulk_modulus_gpa": 99.965, "shear_modulus_gpa": 46.973, "electronic_dielectric_constant": 3.722, "hse06_gap_between_levels_at_gamma_ev": 5.38, "failures": [], "structure_from_the_learned_potential": {"cubic_cell_side_angstrom": 11.01, "positions_angstrom": {"Hf": [[10.626, 7.225, 7.552], [10.057, 2.823, 1.468], [2.809, 3.246, 7.19], [4.361, 3.254, 10.567], [4.681, 9.357, 6.814], [9.764, 10.338, 1.958], [6.471, 3.967, 5.162], [1.793, 8.34, 1.401], [1.358, 5.107, 10.182], [10.463, 3.858, 7.843], [9.159, 5.565, 4.738], [9.36, 6.672, 1.375], [4.635, 9.817, 3.178], [5.812, 1.939, 7.424], [0.677, 7.763, 4.465], [0.772, 2.27, 4.851], [8.364, 1.47, 4.437], [4.054, 10.64, 9.773], [3.999, 7.37, 10.112], [4.147, 2.818, 3.609], [7.107, 9.509, 0.338], [4.186, 6.098, 2.743], [1.011, 5.061, 2.457]], "La": [[2.332, 0.949, 1.596], [6.516, 1.549, 1.53], [7.209, 5.917, 7.894], [7.328, 8.513, 4.364]], "O": [[2.118, 7.017, 3.152], [0.06, 5.931, 4.055], [6.221, 2.546, 3.654], [4.592, 8.832, 8.85], [6.404, 9.723, 2.332], [2.706, 9.729, 2.508], [3.186, 6.894, 0.934], [2.805, 4.442, 2.976], [4.784, 0.188, 7.874], [5.575, 10.845, 10.99], [2.584, 6.752, 8.761], [3.097, 9.149, 10.869], [0.773, 3.675, 6.242], [10.964, 0.97, 1.749], [3.368, 1.414, 10.525], [5.588, 5.481, 1.399], [8.292, 0.061, 0.829], [4.243, 2.87, 8.52], [0.879, 3.855, 0.667], [6.286, 3.99, 7.141], [7.033, 1.7, 5.902], [1.438, 7.231, 6.407], [8.52, 4.097, 8.808], [10.192, 1.222, 5.016], [1.311, 3.621, 8.794], [3.038, 5.12, 6.755], [4.277, 2.867, 1.509], [8.662, 10.502, 7.285], [5.63, 6.015, 9.741], [2.395, 1.755, 3.839], [8.494, 3.695, 4.755], [0.61, 9.751, 0.284], [8.927, 2.627, 10.854], [5.336, 9.96, 5.011], [8.631, 10.539, 3.647], [4.326, 2.725, 5.785], [0.178, 10.57, 6.929], [5.83, 7.839, 0.331], [4.123, 7.445, 6.603], [0.46, 6.572, 0.875], [0.35, 8.472, 8.938], [4.98, 7.736, 3.467], [8.907, 8.636, 1.067], [6.418, 3.332, 10.603], [10.872, 5.707, 8.914], [8.794, 7.842, 8.025], [9.772, 4.797, 1.942], [1.963, 1.394, 6.706], [0.104, 8.819, 2.834], [9.979, 7.746, 5.537], [7.391, 9.461, 9.398], [3.292, 4.866, 10.404], [10.321, 10.889, 9.334], [5.004, 4.793, 4.081], [7.924, 6.152, 0.098], [2.711, 9.85, 6.422], [8.55, 6.845, 3.191], [6.74, 8.752, 6.87], [7.212, 1.752, 8.825], [7.271, 5.963, 5.439], [1.891, 10.621, 8.871], [0.262, 3.324, 3.26], [8.584, 2.138, 2.577], [4.509, 0.764, 2.799], [9.683, 5.427, 6.731], [9.973, 1.906, 7.706]], "Si": [[7.801, 2.951, 9.736], [7.893, 9.21, 7.925], [2.835, 6.653, 7.119], [9.98, 0.308, 7.788], [1.757, 10.87, 7.187], [0.541, 9.879, 9.668], [6.321, 6.271, 0.218]]}}, "structure_relaxed_by_dft": {"cubic_cell_side_angstrom": 10.975, "positions_angstrom": {"Hf": [[10.596, 7.202, 7.517], [10.031, 2.827, 1.482], [2.783, 3.232, 7.173], [4.339, 3.267, 10.532], [4.668, 9.329, 6.798], [9.737, 10.312, 1.943], [6.464, 3.946, 5.15], [1.795, 8.323, 1.402], [1.334, 5.101, 10.151], [10.424, 3.853, 7.809], [9.141, 5.53, 4.68], [9.353, 6.663, 1.349], [4.622, 9.79, 3.189], [5.778, 1.943, 7.41], [0.681, 7.763, 4.455], [0.76, 2.244, 4.846], [8.317, 1.453, 4.421], [4.04, 10.602, 9.742], [3.994, 7.321, 10.09], [4.137, 2.789, 3.604], [7.083, 9.483, 0.341], [4.177, 6.081, 2.75], [1.018, 5.048, 2.475]], "La": [[2.329, 0.944, 1.574], [6.5, 1.564, 1.504], [7.2, 5.92, 7.841], [7.331, 8.48, 4.352]], "O": [[2.116, 6.995, 3.154], [0.083, 5.918, 4.069], [6.219, 2.506, 3.655], [4.553, 8.788, 8.82], [6.38, 9.699, 2.318], [2.683, 9.698, 2.542], [3.199, 6.883, 0.958], [2.804, 4.425, 2.99], [4.754, 0.188, 7.853], [5.549, 10.821, 10.966], [2.579, 6.705, 8.724], [3.086, 9.123, 10.85], [0.762, 3.666, 6.215], [10.939, 0.981, 1.759], [3.351, 1.419, 10.468], [5.58, 5.456, 1.399], [8.274, 0.068, 0.812], [4.225, 2.89, 8.497], [0.86, 3.837, 0.673], [6.261, 3.989, 7.128], [7.007, 1.72, 5.901], [1.43, 7.22, 6.386], [8.489, 4.09, 8.771], [10.147, 1.197, 5.004], [1.304, 3.605, 8.769], [3.006, 5.097, 6.689], [4.248, 2.865, 1.503], [8.605, 10.479, 7.237], [5.617, 5.971, 9.697], [2.383, 1.752, 3.82], [8.488, 3.659, 4.737], [0.614, 9.745, 0.297], [8.9, 2.631, 10.83], [5.34, 9.956, 5.01], [8.603, 10.489, 3.628], [4.308, 2.701, 5.778], [0.161, 10.508, 6.897], [5.83, 7.799, 0.316], [4.114, 7.419, 6.565], [0.477, 6.546, 0.86], [0.368, 8.415, 8.939], [4.976, 7.719, 3.467], [8.878, 8.611, 1.038], [6.393, 3.33, 10.57], [10.82, 5.688, 8.881], [8.785, 7.842, 8.016], [9.736, 4.798, 1.993], [1.939, 1.382, 6.68], [0.084, 8.772, 2.795], [9.938, 7.737, 5.506], [7.326, 9.452, 9.356], [3.27, 4.887, 10.392], [10.269, 10.838, 9.298], [5.008, 4.758, 4.054], [7.924, 6.103, 0.084], [2.696, 9.807, 6.376], [8.534, 6.84, 3.162], [6.71, 8.682, 6.855], [7.184, 1.741, 8.804], [7.262, 5.936, 5.398], [1.88, 10.583, 8.836], [0.259, 3.319, 3.265], [8.558, 2.118, 2.567], [4.497, 0.767, 2.787], [9.649, 5.42, 6.691], [9.94, 1.902, 7.679]], "Si": [[7.779, 2.946, 9.707], [7.858, 9.185, 7.898], [2.824, 6.627, 7.083], [9.932, 0.304, 7.751], [1.739, 10.818, 7.154], [0.535, 9.84, 9.64], [6.322, 6.226, 0.207]]}}, "run_times": ["melt and quench on the learned potential PET-MAD-S 1.6 (with VASP's single points, to correct its pressure), 6 runs (98 to 100 atoms): 6,619 to 13,058 s each on 4 vCPUs (AMD EPYC, Intel Xeon).", "r²SCAN+rVV10 relaxation in VASP, 6 runs (98 to 100 atoms): 331 to 676 s each on 16 vCPUs (AMD EPYC, Intel Xeon).", "r²SCAN response to a field in VASP, 4 runs (100 atoms): 1,197 to 2,962 s each on 16 vCPUs (AMD EPYC, Intel Xeon).", "r²SCAN+rVV10 force constants in VASP, 4 runs (100 atoms): 694 to 1,089 s each on 16 vCPUs (AMD EPYC, Intel Xeon).", "r²SCAN+rVV10 elastic constants in VASP, 6 runs (98 to 100 atoms): 1,157 to 2,017 s each on 16 vCPUs (AMD EPYC, Intel Xeon).", "HSE06 levels in VASP, 4 runs (100 atoms): 239 to 379 s each on 16 vCPUs (AMD EPYC).", "r²SCAN optical spectrum in VASP, 4 runs (100 atoms): 1,024 to 1,120 s each on 16 vCPUs (AMD EPYC)."]}